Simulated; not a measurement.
{"formula": "Rb2Cd(SeO3)2", "space_group": "R-3m", "property": "point defect", "of": {"defect": "Rb on Cd's site"}, "method": {"name": "r²SCAN supercell at one k-point, searched from several starting structures in PBEsol, corrected for its size, and set against HSE06's band edges", "program": "VASP 6.6.1, with our DFT code for the band edges and the permittivity, and pydefect 0.10.1 for the correction"}, "notes": ["Charges from +1 to −1 were calculated, in a supercell of 66 atoms whose images lie 11.0 Å apart. There, at one mean-value k-point, away from Γ, VASP relaxed eight defect structures with PBEsol, and then, with r²SCAN, the best at each charge that the defect held. A relaxation stops, often at its first step in the second functional, once it is predicted to gain under 4 meV more in the first or 8 meV in the second, and that gain is counted. One that runs out of steps may have up to 50 meV left. The size correction (after Kumagai and Oba) uses a static permittivity of 5.0 to 9.0 by axis.", "Only the nearest neighbours are listed, so longer bonds may be left out.", "The remaining notes are on the crystal's structure and ground state.", "The gap in r²SCAN is typically 20 to 30% too narrow, by our tests."], "caution": "Some of these results are doubtful; see the notes after them.", "structure": {"cell": {"a": 5.756, "c": 19.718}, "sites": [["Rb", "6c", 0, 0, 0.1968], ["Cd", "3a", 0, 0, 0], ["Se", "6c", 0, 0, 0.3732], ["O", "18h", 0.1546, 0.8454, 0.5903]], "relaxed_in": "r²SCAN", "starting_structure": "a measured one from the Crystallography Open Database"}, "values": {"stable_charges": null, "transition_levels": null, "formation_energy_with_fermi_level_at_valence_band_top_eV": null, "formation_energy_with_fermi_level_in_mid_gap_eV": null}, "ground_state": {"method": "r²SCAN", "program": "our DFT code", "energy_above_hull_meV_per_atom": 0, "magnetic_order": "none"}, "notes_on_the_results": {"notes": ["The band edges are HSE06's, by our DFT code, 5.4 eV apart. Aligned by the mean electrostatic potential, HSE06's valence-band top lies 0.63 eV below r²SCAN's, and its conduction-band bottom 0.37 eV above r²SCAN's, whose gap is 4.44 eV with the supercell's settings. Unless it is said below, a deep level stays put while those edges move, so its depth changes by that edge's shift.", "The defect's levels aren't settled, since at a charge of +1 the whole cell rearranged. Started from the same rearrangement, the perfect supercell gains nothing that matters in PBEsol, so the rearrangement is the defect's own, and reaches too far for this cell.", "The study goes on without counting those runs of the defect, so none of the numbers below is settled. That leaves no calculated state at a charge of +1, though one there may be stable. It may lie far lower, so any formation energy below may be far too high, and any charge beyond those that were calculated is a guess. As the Fermi level rises through the gap, the defect's charge goes from 0 to −1. (0/−1) lies 1.35 eV above the valence-band top and 4.09 eV below the conduction-band bottom: its hole traps itself on and around one Se (one with 3 O neighbours). That comes from the closed shell's own orbital, counted from the band edge, which avoids the self-interaction that spreads such a carrier. This level moves with that edge, so HSE06's shift is no part of its depth. In our tests a carrier that spreads this far over its neighbours came out 0.2 to 0.3 eV too deep in a cell of the usual size.", "At a charge of −1, it has 6 O at 2.77 Å, where Cd had 6 O at 2.33 Å. At a charge of 0 the defect has the trapped hole. 26% of its orbital is on one Se, with 66% in all on three O nearby. The Se's 3 bonds to O, of 1.68 to 1.71 Å, shorten by 0.04 Å. The Se moves 0.20 Å relative to those neighbours.", "Formation energy, not settled: 0.45 eV with the Fermi level in mid-gap (1.82 eV at the valence-band top and −2.27 eV at the conduction-band bottom), under the conditions of growth that favour the defect most, with chemical potentials, counted from the elements at 0 K, of −3.01 eV for Rb and −2.28 eV for Cd, in equilibrium with elemental Se and solid Rb₂SeO₄ from the Materials Project. Under the conditions that favour it least, it costs 0.86 eV more. Where the energy is below zero, the defect would form until it had moved the Fermi level.", "At a charge of 0 the defect can capture an electron from the conduction-band bottom, which frees 4.09 eV. Its luminescence isn't settled, since its levels aren't, so these numbers are only for information. The atoms then move, by 4.2 amu^½ Å in mass-weighted distance, and give 1.09 eV to phonons, so the emission peaks at 3.00 eV. Of that relaxation, 0.33 eV is the correction for the cell's size, mostly for the ions' polarisation beyond it. The motion and its forces are only those within the cell. By the forces that set off that motion, the phonons' mean energy is 62 meV, and so the Huang–Rhys factor is 18. That makes the band 0.61 eV wide at half its height in the cold, and 0.67 eV at 300 K. The two states' parabolas cross 2.1 eV up, which is the classical barrier to capture without light. Any error in HSE06's gap passes into these energies.", "At a charge of +1 at least one starting structure didn't settle, or rearranged the whole cell, and is left out.", "These further numbers aren't settled. A state at a charge of +1 isn't counted, since the whole cell rearranged. If it is counted, then by r²SCAN's own states, at +1 and −1, without the trapped one, the uncounted state at a charge of +1 misses being stable by 0.16 eV."], "on_the_method": {"known_error": "This sort of defect wasn't checked systematically, but donors' levels deeper than 0.1 eV were 0.4 eV from measured ones on average, and anion vacancies' 0.6 eV; formation energies were 0.5 eV off for Schottky and Frenkel pairs, nearly all in halides, and a like calculation of neutral oxygen vacancies was 0.8 eV off."}}, "run_times": {"this_property": ["Our DFT code, r²SCAN single point (11 atoms, 4×4×4 k-mesh): 9 s on 4 vCPUs (Intel Xeon).", "Our DFT code, HSE06 single point with band energies (11 atoms, 36 k-points, bands at 3 k-points): 24 s on 16 vCPUs (Intel Xeon).", "Our DFT code, r²SCAN single point with band energies (11 atoms, 108 k-points, bands at 4 k-points): 11 s on 4 vCPUs (Intel Xeon).", "Our DFT code, r²SCAN DFPT Γ-point phonons, permittivity and Born charges with their ground state (11 atoms, 4×4×4 k-mesh, further k-points of its own for the field's response): 36 s on 16 vCPUs (Intel Xeon).", "pydefect, finite-size charge corrections, 11 runs: 2 to 3 s each on 4 vCPUs (AMD EPYC), summing to 28 s.", "Its runs, timed or not, include those on the perfect crystal, and any on an element, but not those behind its hull of competing phases."]}}